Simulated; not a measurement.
{"formula": "NdCo2P2", "space_group": "I4/mmm", "property": "relaxed structure and formation energy", "method": {"name": "r²SCAN", "program": "our DFT code", "known_error": "On magnetic metals in our tests, it missed measured formation enthalpies by 0.08 eV per atom and volumes by 2% on average. Its competing phases and elements may have used one too. Put on one zero, their energies agreed within 0.13 meV per atom in nine of ten, but about one magnetic run in fifty ended in another state."}, "notes": ["A learned potential took the relaxation's first steps, and DFT finished it. No distortion of lower symmetry was looked for, except any that an order of spins or orbitals brings, so the crystal may be unstable against one.", "The hull is built from a list of measured and predicted phases of these elements, in the same method. Most of those were relaxed by a learned potential and then loosely by DFT, which in a few left the potential's cell as it was.", "The states at the Fermi level are averaged over about 0.1 eV.", "Nd is calculated as trivalent, with its 4f electrons held in the core, so their moment and levels are left out. Its PAW file is pslibrary's, regenerated with an added f projector that was set by agreement with VASP.", "Holding 4f in the core leaves false steps in formation energy from one lanthanide to the next. The energy above the hull mostly cancels these steps. r²SCAN puts the magnetic metals Cr, Fe and Co too low in energy beside many of their compounds, so one that has been made can seem unstable, most of all where that element is among its competing phases. In our tests, the formation energies of CoSb, Co₂P, Zr₂Co, HfCo₂, FeGe, FeSi and Cr₃Si lay about 0.1 to 0.2 eV per atom above measured ones, but those of Pt's alloys with Cr or Fe (CrPt₃, FePt, FePt₃ and Fe₃Pt) lay about as far below. A frozen 4f shell overstates the lanthanides' contraction. In our r²SCAN tests against measured cells, insulators' volumes were typically 2% too large with Pr or Nd and 1 to 2% too small with Dy to Tm, against 0.5% too large with Y, La or Lu.", "r²SCAN can give a metal moments that are too large, or that the real one lacks, and can choose the wrong order."], "caution": "Some of these results are doubtful; see the notes after them.", "values": {"formation_energy_eV_per_atom": -0.994, "energy_above_hull_meV_per_atom": 0, "band_gap_eV": 0.0, "states_at_fermi_level_per_eV_per_atom": 0.37, "unenhanced_sommerfeld_coefficient_mJ_per_K2_per_mol_of_atoms": 0.88, "density_g_per_cm3": 7.26, "volume_Å3_per_atom": 14.82, "magnetic_order_without_4f_moments": "ferromagnetic", "kind_of_order_is_decided_in_this_method": false, "net_moment_without_4f_moments_μB_per_formula_unit": 1.74, "dimensions_of_bonding": 3, "is_polar": false, "nearest_neighbours_Å": {"Co–P": 2.23, "Nd–P": 3.07}, "neighbours": {"Nd": "8 P at 3.07 Å, 8 Co at 3.13 Å and 4 Nd at 3.88 Å [distorted NdP₈ cube; 2 more P at 3.55 Å]", "Co": "4 P at 2.23 Å, 4 Co at 2.74 Å and 4 Nd at 3.13 Å [CoP₄ tetrahedron, angles 104 to 121°]", "P": "4 Co at 2.23 Å and 4 Nd at 3.07 Å"}, "lowest_mixture_of_other_formulas": [{"formula": "Co2P", "space_group": "Fm-3m", "share_of_atoms": 0.6, "formation_energy_eV_per_atom": -0.455, "structure_is_by_analogy": true}, {"formula": "NdP", "space_group": "Fm-3m", "share_of_atoms": 0.4, "formation_energy_eV_per_atom": -1.793, "structure_is_from": "the Materials Project"}], "energy_above_that_mixture_meV_per_atom": -3}, "structure": {"cell": {"a": 3.88, "c": 9.846}, "sites": [["Nd", "2a", 0, 0, 0], ["Co", "4d", 0, 0.5, 0.25], ["P", "4e", 0, 0, 0.361]], "relaxed_in": "r²SCAN", "before_relaxation": {"source": "a calculated one from the Materials Project", "space_group": "I4/mmm", "cell": {"a": 3.887, "c": 9.763}, "sites": [["Nd", "2a", 0, 0, 0], ["Co", "4d", 0, 0.5, 0.25], ["P", "4e", 0, 0, 0.362]]}}, "measured": ["The measured magnetic order of its Co atoms is antiferromagnetic (quoted by Bekenov et al., arXiv:1510.06542, 2015).", "A real order can be non-collinear, or repeat over a longer distance than any of the few arrangements that are calculated."], "notes_on_the_results": {"notes": ["The formation energy is relative to double hcp Nd, ferromagnetic fcc Co (lower in r²SCAN than its usual form) and black P (measured enthalpies start from red P or else from white P, which lies higher).", "The Co₂P in the mixture lies 50 meV per atom below a measured form, which is in space group Pnma (COD 9009202).", "Learned potentials relaxed some other structures of this formula and put them higher, and DFT didn't calculate them, so one may still be lower. The nearest is in space group P4/nmm, and is estimated to lie about 30 meV per atom higher.", "The relaxed crystal is itself among the listed phases, one from the Materials Project, and the Materials Project or the COD lists a sample in its space group.", "The magnetic order is undecided, since the lowest states are too close to rank with confidence."]}, "run_times": {"relaxation_and_ground_state": ["Our DFT code, r²SCAN single point, 9 runs: from 6 s (5 atoms, 147 k-points, spin-polarised) to 24 s (10 atoms, 600 k-points, spin-polarised) on 4 vCPUs, summing to 2.3 min.", "Our DFT code, r²SCAN single point, 4 runs (spin-polarised): from 9 s (10 atoms, 288 k-points, light settings) to 23 s (10 atoms, 640 k-points) on 16 vCPUs (AMD EPYC), summing to 57 s.", "Our DFT code, r²SCAN relaxation (5 atoms, 512 k-points, spin-polarised, 9 steps): 22 s on 4 vCPUs (AMD EPYC).", "Our DFT code, r²SCAN relaxation, 5 runs (spin-polarised): from 10 s (5 atoms, 1,125 k-points, 5 steps) to 39 s (10 atoms, 640 k-points, 8 steps) on 16 vCPUs (AMD EPYC), summing to 1.9 min.", "Our DFT code, r²SCAN single point, 2 runs (spin-polarised, light settings): 24 s (10 atoms, 288 k-points) and 34 s (5 atoms, 576 k-points) on 4 vCPUs.", "Our DFT code, r²SCAN single point with band energies (5 atoms, 1,200 k-points, bands at 284 k-points, spin-polarised): 12 s on 16 vCPUs (AMD EPYC).", "Together these used 63 vCPU-minutes."]}}